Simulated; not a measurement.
{"formula": "Ag6ReF12", "space_group": "R-3", "property": "relaxed structure and formation energy", "method": {"name": "r²SCAN", "program": "dft", "known_error": "On oxides and halides in our tests, it missed measured formation enthalpies by 0.07 eV per atom and volumes by 1% on average. Its competing phases and elements may have used any of our builds. Put on one zero, their energies agreed within 0.13 meV per atom in nine of ten, but about one magnetic run in fifty ended in another state."}, "notes": ["A learned potential took the relaxation's first steps, and DFT finished it. No distortion of lower symmetry was looked for, except any that an order of spins or orbitals brings, so the crystal may be unstable against one.", "The values with spin–orbit coupling rest on a further run, with no atom moved and the spins started along c. All the others leave it out.", "The hull is built from a list of measured and predicted phases of these elements, in the same method. Most of those were relaxed by a learned potential and then loosely by DFT, which in a few left the potential's cell as it was.", "In our tests the cohesive energies of 22 transition metals missed by 0.4 eV per atom on average, and a compound carries its elements' errors in proportion.", "The states at the Fermi level are averaged over about 0.1 eV.", "A label such as F1 counts that element's sites, in the structure's order.", "The formation energy is relative to fcc Ag, hcp Re and F₂ molecules.", "Our list of phases has no other structure of this formula, so none was compared.", "Without a U, r²SCAN can turn an insulating oxide or halide with moments into a metal.", "The magnetic orders were compared without spin–orbit coupling, which is strong on Re, and can change which is lowest.", "r²SCAN can give a metal moments that are too large, or that the real one lacks, and can choose the wrong order."], "caution": "Some of these results are doubtful; see the notes after them.", "values": {"formation_energy_eV_per_atom": -1.556, "energy_above_hull_meV_per_atom": 71, "cohesive_energy_eV_per_atom": 3.41, "band_gap_eV": 0.0, "states_at_fermi_level_per_eV_per_atom": 0.39, "unenhanced_sommerfeld_coefficient_mJ_per_K2_per_mol_of_atoms": 0.91, "density_g_per_cm3": 6.02, "volume_Å3_per_atom": 15.42, "magnetic_order": "ferromagnetic", "kind_of_order_is_decided_in_this_method": true, "net_moment_μB_per_formula_unit": 1.0, "formation_energy_with_spin_orbit_eV_per_atom": -1.554, "band_gap_with_spin_orbit_eV": 0.0, "states_at_fermi_level_with_spin_orbit_per_eV_per_atom": 0.36, "dimensions_of_bonding": 3, "is_polar": false, "nearest_neighbours_Å": {"Re–F": 1.92, "Ag–F": 2.19}, "neighbours": {"Ag": "7 F at 2.19 to 2.78 Å", "Re": "6 F at 1.92 Å [ReF₆ octahedron]", "F1": "4 Ag at 2.19 to 2.47 Å", "F2": "1 Re at 1.92 Å and 3 Ag (1 at 2.60, 1 at 2.77 and 1 at 2.78 Å)"}, "shortest_distances_of_other_pairs_Å": {"Ag–Ag": 3.56, "Ag–Re": 3.82}, "lowest_mixture_of_other_formulas": [{"formula": "Ag2ReF8", "space_group": "Pnma", "share_of_atoms": 0.579, "formation_energy_eV_per_atom": -1.968, "structure_is_by_analogy": true}, {"formula": "AgF", "space_group": "P6_3/mmc", "share_of_atoms": 0.421, "formation_energy_eV_per_atom": -1.159, "structure_is_from": "our own calculations"}], "energy_above_that_mixture_meV_per_atom": 71}, "structure": {"cell": {"a": 10.165, "c": 9.823}, "sites": [["Ag", "18f", 0.0323, 0.2462, 0.6427], ["Re", "3a", 0, 0, 0], ["F", "18f", 0.0147, 0.2255, 0.3924], ["F", "18f", 0.057, 0.1784, 0.8933]], "relaxed_in": "r²SCAN", "before_relaxation": {"source": "a calculated one from the Alexandria database", "space_group": "R-3", "cell": {"a": 10.401, "c": 10.265}, "sites": [["Ag", "18f", 0.0284, 0.2423, 0.6386], ["Re", "3a", 0, 0, 0], ["F", "18f", 0.0125, 0.2257, 0.3907], ["F", "18f", 0.0458, 0.1713, 0.8959]]}}, "notes_on_the_results": {"notes": ["Through its 7 F, Ag shares edges with 8 Ag and 1 Re, and corners with 2 Ag and 1 Re. Through its 6 F, Re shares edges with 6 Ag, and corners with 6 Ag.", "The AgF in the mixture lies 20 meV per atom below a measured form, which is in space group Fm-3m (COD 9008598).", "The Re ions lie on a symmetry axis and, by a rough count from the net moment, may have their d level partly filled. Uniform strains that split it led to no clearly lower state, but no run started from a Jahn–Teller distortion that alternates from ion to ion. So r²SCAN could have missed a gap that needs such a distortion, or an order of the orbitals or charges.", "Its Fermi level lies about 0.2 eV below a gap of about 1.6 eV, with 2 holes between them for every 19 atoms."]}, "run_times": {"relaxation_and_ground_state": ["The learned potential PET-MAD, first guess at the structure, which DFT may not use (19 atoms): 14 s on 4 vCPUs (AMD EPYC).", "r²SCAN single point, 3 runs (19 atoms): from 13 s (81 k-points, light settings) to 29 s (54 k-points, spin-polarised) on 4 vCPUs (Intel Xeon), summing to 62 s.", "r²SCAN single point, 18 runs (spin-polarised, light settings): from 9 s (19 atoms, 81 k-points) to 2.6 min (76 atoms, 32 k-points) on 16 vCPUs (Intel Xeon), summing to 9.5 min.", "r²SCAN relaxation, 5 runs (spin-polarised): from 38 s (19 atoms, 320 k-points, 2 steps) to 28 min (76 atoms, 128 k-points, 4 steps) on 16 vCPUs (Intel Xeon), summing to 36 min.", "r²SCAN single point with band energies, 2 runs (19 atoms, 8×8×8 k-mesh, spin-polarised): 44 s (bands at 3 k-points) and 62 s (bands at 138 k-points) on 16 vCPUs (Intel Xeon).", "r²SCAN single point with density of states (19 atoms, 81 k-points, 648-point k-mesh for the density of states, spin-polarised): 32 s on 16 vCPUs (Intel Xeon).", "r²SCAN+SOC single point with density of states (19 atoms, 81 k-points, 648-point k-mesh for the density of states): 2.3 min on 16 vCPUs (Intel Xeon).", "Together these used 14 vCPU-hours."]}}